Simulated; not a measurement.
{"formula": "RbLi(NH2)2", "space_group": "Pnma", "property": "dielectric response", "method": {"name": "r²SCAN perturbation theory for the field, and r²SCAN+rVV10 finite displacements for the vibrations, at 0 K", "program": "dft"}, "notes": ["Harmonic stretches of bonds to H lie several per cent above the real ones.", "Any group that turns in the real crystal, and would add to the static permittivity, is held here in one orientation.", "The indices and the reflectance, at normal incidence, hold well below the gap and above the vibrations, and the polarisability is by Clausius and Mossotti's relation. A single permittivity is a mean over directions, and the single index and the reflectance follow from the mean electronic permittivity. The principal indices are listed lowest first, and the birefringence is their spread.", "Tensors have x along a and y in the plane of a and b, and a Born tensor is that of the atom at its site's listed position, with a row for each direction of the field. An element's sites are numbered in the structure's order.", "The listed frequencies are harmonic, at Γ and transverse, with each degenerate set given once. Stability away from Γ wasn't calculated.", "The remaining notes are on the crystal's structure and ground state.", "The gap in r²SCAN+rVV10 is typically 20 to 30% too narrow, by our tests."], "structure": {"cell": {"a": 7.62, "b": 3.788, "c": 11.358}, "sites": [["Rb", "4c", 0.1282, 0.25, 0.2412], ["Li", "4c", 0.3837, 0.25, 0.5004], ["N", "4c", 0.1158, 0.25, 0.9092], ["N", "4c", 0.1564, 0.25, 0.6087], ["H", "4c", 0.1247, 0.25, 0.8193], ["H", "4c", 0.2442, 0.25, 0.9354], ["H", "8d", 0.092, 0.0418, 0.5707]], "relaxed_in": "r²SCAN+rVV10", "starting_structure": "a calculated one from the Materials Project"}, "values": {"static_permittivity": 8.13, "electronic_permittivity": 2.77, "ionic_permittivity": 5.36, "refractive_index": 1.66, "principal_refractive_indices": [1.651, 1.659, 1.684], "birefringence": 0.032, "reflectance_below_the_gap": 0.062, "electronic_polarisability_Å3_per_formula_unit": 7.26, "static_permittivity_tensor": [[6.18, 0, 0], [0, 10.3, 0], [0, 0, 7.91]], "electronic_permittivity_tensor": [[2.73, 0, 0], [0, 2.75, 0], [0, 0, 2.83]], "born_charges_e": [{"site": "Rb", "mean": 1.2, "tensor": [[1.2, 0, -0.01], [0, 1.24, 0], [0.02, 0, 1.16]]}, {"site": "Li", "mean": 0.9, "tensor": [[0.92, 0, 0.03], [0, 0.92, 0], [0.01, 0, 0.87]]}, {"site": "N1", "mean": -1.34, "tensor": [[-1.04, 0, -0.01], [0, -1.65, 0], [-0.04, 0, -1.34]]}, {"site": "N2", "mean": -1.23, "tensor": [[-1.26, 0, 0.29], [0, -0.99, 0], [0.24, 0, -1.42]]}, {"site": "H1", "mean": 0.21, "tensor": [[0.13, 0, 0.03], [0, 0.27, 0], [0.08, 0, 0.23]]}, {"site": "H2", "mean": 0.13, "tensor": [[-0.17, 0, 0], [0, 0.33, 0], [-0.06, 0, 0.23]]}, {"site": "H3", "mean": 0.06, "tensor": [[0.11, -0.19, -0.16], [-0.19, -0.06, -0.15], [-0.15, -0.15, 0.13]]}], "infrared_active_frequencies_cm-1": [59, 86, 93, 113, 119, 124, 131, 153, 175, 197, 211, 283, 298, 308, 366, 415, 418, 467, 471, 597, 602, 627, 640, 680, 739, 1555, 1561, 1605, 1616, 3346, 3348, 3370, 3371, 3434, 3444, 3445], "permittivity_that_each_adds": [0.01, 0.23, 0.39, 0.49, 0.78, 0.71, 0.56, 0.04, 0.41, 0.03, 0.18, 0.05, 0.02, 0.89, 0.0, 0.03, 0.1, 0.0, 0.18, 0.15, 0.01, 0.01, 0.03, 0.02, 0.04, 0.0, 0.0, 0.0, 0.0, 0.0, 0.0, 0.0, 0.0, 0.0, 0.0, 0.0], "other_optical_frequencies_cm-1": [56, 57, 57, 64, 70, 71, 90, 102, 106, 145, 154, 162, 199, 200, 200, 202, 213, 223, 272, 274, 275, 276, 306, 326, 335, 347, 354, 359, 392, 393, 394, 395, 430, 444, 505, 513, 570, 583, 596, 596, 620, 747, 750, 752, 1565, 1572, 1608, 1609, 3346, 3348, 3375, 3376, 3434, 3442, 3442, 3444, 3446], "highest_polar_longitudinal_frequency_cm-1": 3446}, "ground_state": {"method": "r²SCAN+rVV10", "program": "dft", "energy_above_hull_meV_per_atom": 0, "magnetic_order": "none"}, "notes_on_the_results": {"notes": ["Of the 5.36 that the ions add to the mean permittivity, 0.89 comes from the vibration at 308 cm⁻¹ (kinetic energy 52% Li, 25% H and 23% N), 0.78 from that at 119 cm⁻¹ (52% N, 28% Rb and 14% Li) and 0.71 from that at 124 cm⁻¹ (49% N, 31% Rb and 15% Li). The lowest vibration that adds 0.1 or more is at 86 cm⁻¹ (53% Rb and 37% N), and adds 0.23. The polar vibrations' mean frequency, weighted by what each adds and taken over inverse squares, is 138 cm⁻¹.", "The lowest optical vibration's kinetic energy is 94% Rb, and the highest one's 92% H.", "The structure's symmetry forbids piezoelectricity."], "on_the_method": {"known_error": "In our tests against measurements, in r²SCAN, electronic permittivities of main-group and closed-shell compounds were typically 4% too high (65 crystals), and static ones under 20 were 4% off (85, mostly measured at room temperature), but no tested crystal was molecular or hydrogen-bonded."}}, "run_times": {"this_property": ["r²SCAN+rVV10 finite-difference Γ-point phonons with their ground state (32 atoms, 24 k-points): 1.9 min on 16 vCPUs (AMD EPYC).", "r²SCAN DFPT permittivity and Born charges with their ground state (32 atoms, 24 k-points, further k-points of its own for the field's response): 18 s on 16 vCPUs (AMD EPYC).", "Together these used 35 vCPU-minutes."]}}